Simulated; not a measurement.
{"formula": "Mg3V2O8", "space_group": "Cmce", "property": "core-level shift in X-ray photoemission", "of": {"line": "Mg 2p", "reference": "magnesium, in space group 194"}, "method": {"name": "r²SCAN without spin–orbit coupling, with a core electron taken out of one atom in a supercell of 104 atoms, and the valence electrons relaxed (ΔSCF). Our own script subtracts the reference crystal's result", "program": "VASP 6.6.1, with our DFT code and pydefect 0.10.1 for a charged supercell's images", "known_error": "In our tests on 16 lines of oxides with a gap, 11 shifts were 0.4 to 1.5 eV above the measured ones, by 1.1 on average, and the others, which were Ti's and those of the narrow-gap Bi₂O₂Se, were up to 0.8 below them."}, "notes": ["The hole leaves the supercell charged. The screening part includes a correction of +0.55 eV for its periodic images, with the electrons' permittivity of 3.5 to 3.6 that our DFT code gives in r²SCAN.", "Where Mg is bonded to oxygen or fluorine, as here, its line is less sure than usual. In our tests on oxides, a second code's shifts differed from VASP's by 0.3 to 0.5 eV.", "Counted from the valence band's top, as the known error's measurements of such crystals are too, a shift tells as much of that top as of the atom's charge. Counted from the Fermi level, as most spectra are, the line would lie higher by up to that top's real distance from the conduction band. The top is r²SCAN's, whose error differs between kinds of state, so a small shift between two crystals with unlike tops may be the functional's.", "The sites of Mg are numbered as the structure lists them, and a value without a site is the mean over its atoms.", "A positive shift is a higher binding energy than the reference's. The initial-state part is from the level's depth in the ground state, and the screening part is positive where the hole is screened less well than in the reference. Satellites, vibrations and surfaces are left out.", "The level's depth is from the crystal's own cell, and the screening part from two runs of the supercell with the same settings, with the hole and without. There the hole's atom is a species of its own, and the others may have softer PAW files.", "The reference was calculated at its measured structure.", "The remaining notes are on the crystal's structure and ground state.", "In our tests on thirteen oxides of pentavalent V, the gap in r²SCAN was from 13% narrower than the measured one to 30% wider, and more often wider."], "caution": "The crystal's structure or ground state is in some doubt; see the notes after the results.", "structure": {"cell": {"a": 6.032, "b": 11.436, "c": 8.292}, "sites": [["Mg", "4a", 0, 0, 0], ["Mg", "8e", 0.25, 0.1357, 0.25], ["V", "8f", 0, 0.1203, 0.6197], ["O", "8f", 0, 0.0024, 0.2458], ["O", "8f", 0, 0.2482, 0.7262], ["O", "16g", 0.2285, 0.1176, 0.501]], "relaxed_in": "r²SCAN", "starting_structure": "a calculated one from the Materials Project"}, "values": {"binding_energy_from_the_valence_band_top_eV": 47.69, "binding_energy_shift_eV": -1.81, "initial_state_part_eV": -3.97, "screening_part_eV": 2.16, "binding_energy_from_the_valence_band_top_by_site_eV": {"Mg1": 47.82, "Mg2": 47.63}, "binding_energy_shift_by_site_eV": {"Mg1": -1.68, "Mg2": -1.87}, "initial_state_part_by_site_eV": {"Mg1": -3.85, "Mg2": -4.02}, "screening_part_by_site_eV": {"Mg1": 2.17, "Mg2": 2.15}, "counted_from": "the valence band's top", "reference_counted_from": "the Fermi level"}, "ground_state": {"method": "r²SCAN", "program": "our DFT code", "energy_above_hull_meV_per_atom": 0, "magnetic_order": "none"}, "notes_on_the_results": {"notes": ["The remaining notes are on the crystal's structure and ground state.", "Learned potentials relaxed some other structures of this formula and put them higher, and DFT didn't calculate them, so one may still be lower."]}, "run_times": {"this_property": ["Our DFT code, r²SCAN DFPT permittivity and Born charges with their ground state (26 atoms, 45 k-points, 45-point k-mesh for the density and further k-points of its own for the field's response): 12 s on 16 vCPUs (AMD EPYC).", "pydefect, image-charge correction: 1 s on 4 vCPUs (AMD EPYC).", "Its runs, timed or not, include those on its reference."]}}